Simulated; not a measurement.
{"formula": "FeZn", "space_group": "Pmma", "property": "orbital make-up of the electronic states", "method": {"name": "r²SCAN, with Löwdin's projections of the states", "program": "our DFT code", "known_error": "In our tests on 61 crystals, our DFT code and VASP agreed within 0.05 eV on a centre and 1 point on a share nine times in ten, but another choice of orbitals often changes a share by 10 to 60% of itself, and typically moves a centre by 0.1 eV, or by 0.3 for an early metal's d and 0.7 for a metal's p."}, "notes": ["Our DFT code projects the states on free atoms' orbitals, made orthogonal by Löwdin's method, and our own script averages over energy, so counts and shares are approximate.", "A shell's centre is the mean energy of the middle 80% of its filled states, over all its element's atoms, and its marks are the means around their 10% and 90% points. Its count includes its share of the bonds, so a formally empty shell has one too.", "In our tests against measurement (in arXiv:1505.05245 and arXiv:2007.11150), r²SCAN put the d states of Zn and Cd 1.6 to 3.2 eV too high.", "Energies are from the Fermi level, and states are counted down to −12 eV, or −17 for Zn 3d. A shell may have gaps between its marks, so its centre is a mean and needn't be a level. Weight in a distant band can pull a mark far out, and the centre too.", "Densities of states are of both spins, and are converged to about 5%, except beside narrow peaks and in dips. Those at the Fermi level are averaged over about 0.1 eV, so beside a steep edge they take in its tail.", "The rest of the states lies in shells that aren't named, such as most elements' outer s, or in no orbital, as between the atoms. Most metals' empty p shells aren't projected on, so their neighbours' counts and shares take in part of that weight.", "The remaining notes are on the crystal's structure and ground state.", "r²SCAN puts the magnetic metals Cr, Fe and Co too low in energy beside many of their compounds, so one that has been made can seem unstable, most of all where that element is among its competing phases.", "r²SCAN can give a metal moments that are too large, or that the real one lacks, and can choose the wrong order."], "caution": "The crystal's structure or ground state is in some doubt; see the notes after the results.", "values": {"filled_shells": {"Fe 3d": {"electrons_per_atom": 6.9, "centre_eV": -2.53, "lower_mark_eV": -4.4, "upper_mark_eV": -0.8}, "Zn 3d": {"electrons_per_atom": 10.0, "centre_eV": -7.54, "lower_mark_eV": -8.1, "upper_mark_eV": -6.9}}, "states_at_the_fermi_level_per_eV_per_atom": 0.41, "mean_states_per_eV_per_atom_in_ranges_from_the_fermi_level": {"−1.5 to 0 eV": 0.77, "−0.3 to 0 eV": 0.52, "0 to 0.3 eV": 0.38, "0 to 1.5 eV": 0.46}, "shares_at_the_fermi_level_percent": {"Fe 3d": 70, "Zn 3d": 1, "the rest": 29}, "states_at_the_fermi_level_per_eV_per_atom_of_its_element": {"Fe 3d": 0.57, "Zn 3d": 0.011}}, "structure": {"cell": {"a": 4.207, "b": 2.584, "c": 4.638}, "sites": [["Fe", "2e", 0.25, 0, 0.1457], ["Zn", "2f", 0.25, 0.5, 0.6595]], "relaxed_in": "r²SCAN", "starting_structure": "a calculated one from the Open Quantum Materials Database"}, "ground_state": {"method": "r²SCAN", "program": "our DFT code", "energy_above_hull_meV_per_atom": 18, "magnetic_order": "antiferromagnetic"}, "notes_on_the_results": {"notes": ["Within 1.5 eV of the Fermi level the density of states, per eV and atom and averaged over about 0.1 eV, is highest (1.20) at −1.20 eV. Within 1.5 eV of the Fermi level it is lowest (0.34) at +0.45 eV.", "The remaining notes are on the crystal's structure and ground state.", "Another structure of this formula, one from the Materials Project in space group P4/mmm, lies 8 meV per atom below the crystal."]}, "run_times": {"this_property": ["Our DFT code, r²SCAN single point with density of states (8 atoms, 504 k-points, 2,800-point k-mesh for the density of states, spin-polarised): 24 s on 16 vCPUs (AMD EPYC)."]}}